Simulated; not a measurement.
{"formula": "Ti8C4N3", "space_group": "C2/m", "property": "plasma frequency and Fermi velocity", "method": {"name": "r²SCAN", "program": "The DFT code and BoltzTraP2 26.3.1", "known_error": "In our tests on 28 metals, its plasma frequencies missed the measured ones by 13% in the median and were mostly too high, most of all in the magnets Fe and FeSn, at 1.7 and 2.6 times the measured."}, "notes": ["BoltzTraP2 interpolated the bands from 904 irreducible k-points. The sums over the Fermi surface are at 300 K, without spin–orbit coupling. The plasma frequency is Drude's, unscreened. All electrons are taken to have one mean free path λ, which isn't calculated. Correlations that make electrons heavier are left out."], "structure": {"cell": {"a": 8.553, "b": 8.566, "c": 6.044, "beta": 134.91}, "sites": [["Ti", "4g", 0, 0.2473, 0], ["Ti", "4h", 0, 0.2569, 0.5], ["Ti", "4i", 0.2575, 0, 0.4997], ["Ti", "4i", 0.2576, 0, 0.0117], ["C", "2a", 0, 0, 0], ["C", "2d", 0, 0.5, 0.5], ["C", "4e", 0.25, 0.25, 0], ["N", "2b", 0, 0.5, 0], ["N", "4f", 0.25, 0.25, 0.5]], "relaxed_in": "r²SCAN", "starting_structure": "a calculated one from the Alexandria database"}, "values": {"plasma_frequency_eV": 3.55, "rms_fermi_velocity_1e5_m_per_s": 4.17, "resistivity_times_mean_free_path_1e-16_ohm_m2": 17.7, "lowest_plasma_frequency_eV": 3.31, "highest_plasma_frequency_eV": 3.85, "resistivity_times_mean_free_path_along_best_axis_1e-16_ohm_m2": 15.9, "resistivity_times_mean_free_path_along_worst_axis_1e-16_ohm_m2": 19.4}, "ground_state": {"method": "r²SCAN", "program": "dft", "energy_above_hull_meV_per_atom": 30, "magnetic_order": "none"}, "notes_on_the_results": {"notes": ["The plasma frequency is 3.85 eV at 9° from the normal to the ab plane, 3.48 along b and 3.31 at 9° from a, with a root mean square of 3.55.", "The resistivity times λ is 15.9 × 10⁻¹⁶ Ω m² at 13° from the normal to the ab plane, 18.3 along b and 19.4 at 13° from a, with a harmonic mean of 17.7."]}, "run_times": {"this_property": ["r²SCAN single point with band energies, 5 runs (15 atoms, 300 k-points): from 12 s (bands at 320 k-points) to 20 s (bands at 904 k-points) on 16 vCPUs (AMD EPYC), summing to 75 s.", "BoltzTraP2, band interpolation and Boltzmann transport, 3 runs (15 atoms, 5 bands): from 3 s (150 irreducible k-points) to 6 s (904 irreducible k-points) on 4 vCPUs (Intel Xeon), summing to 12 s.", "Together these used 21 vCPU-minutes."]}}